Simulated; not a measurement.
{"formula": "Cs3Co2F9", "space_group": "C2/c", "property": "relaxed structure and formation energy", "method": {"name": "r²SCAN+U (U = 2.3 eV on Co)", "program": "dft", "known_error": "On oxides and halides with a U in our tests, it missed measured formation enthalpies by 0.03 eV per atom and volumes by 1% on average. Its competing phases and elements may have used any of our builds. Put on one zero, their energies agreed within 0.13 meV per atom in nine of ten, but about one magnetic run in fifty ended in another state."}, "notes": ["A learned potential took the relaxation's first steps, and DFT finished it. No distortion of lower symmetry was looked for, except any that an order of spins or orbitals brings, so the crystal may be unstable against one.", "The hull is built from a list of measured and predicted phases of these elements, in the same method. Most of those were relaxed by a learned potential and then loosely by DFT, which in a few left the potential's cell as it was.", "The energies of the metals with a U, and of O₂, F₂ and Cl₂, each have a shift that is fitted to measured formation enthalpies.", "In our tests on fluorides of Cr and Co, the method favoured the metal's higher valence by about 0.2 eV per metal atom, which bears on the energy above the hull.", "A label such as Cs1 counts that element's sites, in the structure's order.", "The formation energy is relative to bcc Cs, Co's fitted energy and F₂'s fitted energy.", "In our tests on five chlorides and bromides, the gap in r²SCAN with a U was up to 1.5 eV too narrow. We have tested no fluoride, whose gap may be several eV too narrow.", "r²SCAN+U can choose the wrong magnetic order, or give one to a crystal that really has none.", "With a U, an order of the d orbitals can distort a crystal far more than it really does."], "caution": "Some of these results are doubtful; see the notes after them.", "values": {"formation_energy_eV_per_atom": -2.609, "energy_above_hull_meV_per_atom": 10, "band_gap_eV": 2.35, "gap_is_direct": true, "least_direct_gap_eV": 2.35, "density_g_per_cm3": 4.52, "volume_Å3_per_atom": 18.03, "magnetic_order": "ferromagnetic", "kind_of_order_is_decided_in_this_method": false, "net_moment_μB_per_formula_unit": 8.0, "dimensions_of_bonding": 3, "is_polar": false, "nearest_neighbours_Å": {"Co–F": 1.83, "Cs–F": 3.07}, "neighbours": {"Cs1 and Cs2": "12 F at 3.07 to 3.33 Å [distorted CsF₁₂ anticuboctahedron]", "Co": "6 F at 1.83 to 2.06 Å [CoF₆ octahedron, uneven bonds, angles 76 to 107°]", "F1 and F2": "2 Co at 2.03 to 2.06 Å (87 to 88° apart) and 4 Cs at 3.18 to 3.33 Å", "F3, F4 and F5": "1 Co at 1.83 to 1.88 Å and 4 Cs at 3.07 to 3.31 Å"}, "shortest_distances_of_other_pairs_Å": {"Co–Co": 2.83, "Cs–Co": 3.7}, "lowest_mixture_of_other_formulas": [{"formula": "Cs2CoF5", "space_group": "P4/mmm", "share_of_atoms": 0.571, "formation_energy_eV_per_atom": -2.677, "structure_is_by_analogy": true}, {"formula": "CsCoF4", "space_group": "I4/mcm", "share_of_atoms": 0.429, "formation_energy_eV_per_atom": -2.541, "structure_is_from": "the Materials Project"}], "energy_above_that_mixture_meV_per_atom": 10}, "structure": {"cell": {"a": 11.609, "b": 10.949, "c": 7.966, "beta": 94.43}, "sites": [["Cs", "4e", 0, 0.0874, 0.25], ["Cs", "8f", 0.1721, 0.4239, 0.0945], ["Co", "8f", 0.0969, 0.2516, 0.653], ["F", "4e", 0, 0.6116, 0.25], ["F", "8f", 0.0655, 0.1826, 0.8812], ["F", "8f", 0.0751, 0.3208, 0.4441], ["F", "8f", 0.1596, 0.1022, 0.5867], ["F", "8f", 0.2298, 0.3173, 0.7543]], "relaxed_in": "r²SCAN+U (U = 2.3 eV on Co)", "before_relaxation": {"source": "a calculated one from the Alexandria database", "space_group": "R-3c", "cell": {"a": 11.101, "c": 15.15}, "sites": [["Cs", "18e", 0.3432, 0, 0.25], ["Co", "12c", 0, 0, 0.157], ["F", "18e", 0.8644, 0, 0.25], ["F", "36f", 0.0021, 0.15, 0.3997]]}}, "notes_on_the_results": {"notes": ["The lowest orders that were compared lie within 1 meV per magnetic atom of each other, so in this method the crystal would order only below about 10 K, if at all, unless other pairs of spins couple more strongly.", "The crystal's relaxation began in space group R-3c with 28 atoms in the primitive cell, and didn't keep that symmetry.", "Through its 6 F, Co shares a face with 1 Co. That count leaves out Cs.", "Another structure of this formula, one built by analogy with a form of Cs₃Fe₂F₉, in space group Cmcm, is level with the crystal, and has nearly the same volume.", "The magnetic order is undecided, since the lowest states are too close to rank with confidence.", "Occupations of the d shells' natural orbitals, out of 1 for each spin, with U = 2.3 eV on Co: Co, majority 1.00 × 3, 0.99 × 2 and minority 1.00, 0.27, 0.25, 0.13, 0.12.", "The electrons with a U may settle in several states, and this is the lowest that a search found in this cell. The orbitals with a U have less symmetry than the starting structure, and the atoms were free to follow.", "The band gap is direct, at a point near k = (0, 0.44, 0). Both edges of the gap belong to the minority spin. The valence bands are as high at Γ, to within 0.01 eV. The conduction bands are as low at the zone-boundary point k = (1, 0, 0), to within 0.01 eV. Here k is in the reciprocal axes of the conventional cell."]}, "run_times": {"relaxation_and_ground_state": ["The learned potential PET-OMat, first guess at the structure, which DFT may not use (28 atoms): 13 s on 4 vCPUs (AMD EPYC).", "r²SCAN+U single point, 12 runs (28 atoms): from 8 s (18 k-points, light settings) to 93 s (3×3×3 k-mesh, spin-polarised) on 4 vCPUs, summing to 7.2 min.", "r²SCAN+U single point, 9 runs (spin-polarised, light settings): from 10 s to 50 s (both of those: 28 atoms, 18 k-points) on 16 vCPUs, summing to 3.6 min.", "r²SCAN+U search for the lowest filling of the orbitals, 3 runs (28 atoms, 9 k-points, spin-polarised, light settings): 24 s to 11 min each on 4 vCPUs (AMD EPYC), summing to 17 min.", "r²SCAN+U relaxation, 4 runs (28 atoms): from 47 s (24 k-points, 7 steps) to 3.3 min (3×3×3 k-mesh, spin-polarised, 7 steps) on 4 vCPUs (Intel Xeon), summing to 7.5 min.", "r²SCAN+U relaxation (28 atoms, 24 k-points, spin-polarised, 5 steps): 5 s on one H100 GPU.", "r²SCAN+U relaxation, 3 runs (28 atoms, 80 k-points, spin-polarised): from 41 s (2 steps) to 1.9 min (5 steps) on 16 vCPUs, summing to 4.0 min.", "r²SCAN+U single point with band energies, 2 runs (28 atoms, 80 k-points, spin-polarised): 30 s (bands at 56 k-points) and 57 s (bands at 37 k-points) on 16 vCPUs.", "Together these used 4.5 vCPU-hours and 5 s of an H100."]}}